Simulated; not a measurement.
{"formula": "GdMn12", "space_group": "Imm2", "property": "Bader charges", "method": {"name": "r²SCAN, with Bader's analysis of the density", "program": "our DFT code", "known_error": "In our tests on over 100 crystals, our DFT code's and VASP's mean charges of an element differed by 0.01 e in the median, and by about 0.3 e at most, in perchlorates, where our DFT code's match a calculation with all the electrons."}, "notes": ["Sites are numbered by element in the order of the structure's list, and are given only where an element's atoms differ by 0.05 e or more.", "A Bader charge is not an oxidation state: in a salt it's usually smaller, and in an alloy it also counts how the atoms share the space.", "Our own script averages the atoms' charges, and gives any maximum of the density on a bond between two like atoms of a non-metal or metalloid to those atoms.", "Electrons between the atoms, as in an electride, count as an atom's unless the density has a maximum there.", "The remaining notes are on the crystal's structure and ground state.", "A non-collinear magnetic order, of which none was calculated, may be lower.", "r²SCAN can give a metal moments that are too large, or that the real one lacks, and can choose the wrong order.", "r²SCAN's large moments on Mn made several metals' volumes over 5% too large in our tests."], "caution": "The crystal's structure or ground state is in some doubt; see the notes after the results.", "values": {"mean_charges_e": {"Gd": 1.48, "Mn": -0.12}, "charges_of_unlike_sites_e": {"Mn1": -0.17, "Mn2": 0.04, "Mn3": -0.19, "Mn4": 0.06, "Mn5": -0.24}, "mean_basin_volumes_Å3": {"Gd": 18.2, "Mn": 15.9}}, "structure": {"cell": {"a": 9.089, "b": 9.099, "c": 5.05}, "sites": [["Gd", "2a", 0, 0, 0], ["Mn", "4c", 0.2263, 0, 0.4693], ["Mn", "4c", 0.3523, 0, 0.9584], ["Mn", "4d", 0, 0.2267, 0.5248], ["Mn", "4d", 0, 0.3523, 0.0325], ["Mn", "8e", 0.2468, 0.2551, 0.7439]], "relaxed_in": "r²SCAN", "starting_structure": "a measured one from the Crystallography Open Database"}, "ground_state": {"method": "r²SCAN", "program": "our DFT code", "energy_above_hull_meV_per_atom": 19, "magnetic_order": "antiferromagnetic"}, "notes_on_the_results": {"notes": ["The remaining notes are on the crystal's structure and ground state.", "Its volume ends 17% larger than in the measured structure from which it began, which is beyond the usual error.", "The crystal's structure is within 0.1 Å of space group I-4m2.", "The crystal's relaxation began in space group I4/mmm with 13 atoms in the primitive cell, and didn't keep that symmetry."]}, "run_times": {"this_property": ["Our DFT code, r²SCAN single point with Bader charges (26 atoms, 224 k-points, spin-polarised): 3.5 min on 16 vCPUs (AMD EPYC)."]}}